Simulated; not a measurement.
{"formula": "BaNi5InP2", "space_group": "P4/mmm", "property": "Bader charges", "method": {"name": "r²SCAN, with Bader's analysis of the density", "program": "our DFT code", "known_error": "In our tests on over 100 crystals, our DFT code's and VASP's mean charges of an element differed by 0.01 e in the median, and by about 0.3 e at most, in perchlorates, where our DFT code's match a calculation with all the electrons."}, "notes": ["A Bader charge is not an oxidation state: in a salt it's usually smaller, and in an alloy it also counts how the atoms share the space.", "Our own script averages the atoms' charges, and gives any maximum of the density on a bond between two like atoms of a non-metal or metalloid to those atoms.", "Electrons between the atoms, as in an electride, count as an atom's unless the density has a maximum there."], "structure": {"cell": {"a": 3.958, "c": 9.103}, "sites": [["Ba", "1a", 0, 0, 0], ["Ni", "1d", 0.5, 0.5, 0.5], ["Ni", "4i", 0, 0.5, 0.3147], ["In", "1b", 0, 0, 0.5], ["P", "2h", 0.5, 0.5, 0.2155]], "relaxed_in": "r²SCAN", "starting_structure": "a calculated one, made by putting other elements into a structure from the Materials Project or the Crystallography Open Database and relaxing it with the learned potential PET-OMat"}, "values": {"mean_charges_e": {"Ba": 1.33, "Ni": -0.06, "In": 0.51, "P": -0.77}, "mean_basin_volumes_Å3": {"Ba": 25.4, "Ni": 12.5, "In": 15.1, "P": 19.9}}, "ground_state": {"method": "r²SCAN", "program": "our DFT code", "energy_above_hull_meV_per_atom": 11, "magnetic_order": "none"}, "run_times": {"this_property": ["Our DFT code, r²SCAN single point with Bader charges (9 atoms, 600 k-points): 31 s on 4 vCPUs (AMD EPYC)."]}}